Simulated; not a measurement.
{"formula": "Cu2O(SO4)", "space_group": "C2/m", "property": "refractive index and optical absorption", "method": {"name": "r²SCAN by independent particles, moved to HSE06's gap, without excitons, local fields, phonons or spin–orbit coupling", "program": "dft", "known_error": "We have no test on magnets, and in our tests on 54 other crystals with direct gaps over 1.2 eV, it missed the refractive index measured below the gap by 3% on average."}, "notes": ["The onsets share the error of HSE06's gap. In our tests on nine magnetic oxides of copper, HSE06's gap was always wider than the measured one, by 1.4 eV on average.", "The remaining notes are on the crystal's structure and ground state.", "r²SCAN can choose the wrong magnetic order, or give one to a crystal that really has none."], "caution": "Some of these results are doubtful; see the notes after them.", "values": {"refractive_index_at_long_wavelengths": 1.86, "electronic_permittivity": 3.44, "refractive_index_at_589_nm": 1.92, "refractive_index_at_589_nm_by_polarisation": {"along c": 1.84, "along b": 1.95, "perpendicular to the bc plane": 1.98}, "birefringence_at_long_wavelengths": 0.127, "birefringence_at_589_nm": 0.144, "abbe_number": 15, "onset_of_direct_absorption_at_1_per_μm_eV": 3.5, "onset_above_band_gap_eV": 0.01, "onset_of_direct_absorption_at_10_per_μm_eV": 3.53, "direct_absorption_at_589_nm_per_μm": 0, "efficiency_of_an_ideal_solar_cell_0.5_μm_thick_by_direct_absorption_percent": 1.3}, "measured": ["Measured: refractive index 1.715 (at 589 nm, least principal value).", "Measured: refractive index 1.715 (dolerophanite, at 589 nm, least principal value).", "Measured: refractive index 1.82 (at 589 nm, middle principal value).", "Measured: refractive index 1.82 (dolerophanite, at 589 nm, middle principal value).", "Measured: refractive index 1.88 (at 589 nm, greatest principal value)."], "structure": {"cell": {"a": 9.352, "b": 6.304, "c": 7.67, "beta": 122.57}, "sites": [["Cu", "4e", 0.25, 0.25, 0], ["Cu", "4i", 0.0723, 0, 0.2183], ["S", "4i", 0.4013, 0, 0.6842], ["O", "4i", 0.1505, 0, 0.0214], ["O", "4i", 0.2976, 0, 0.457], ["O", "4i", 0.3009, 0, 0.7778], ["O", "8j", 0.0137, 0.3076, 0.7495]], "relaxed_in": "r²SCAN", "starting_structure": "a measured one from the Crystallography Open Database"}, "ground_state": {"method": "r²SCAN", "program": "dft", "energy_above_hull_meV_per_atom": 17, "magnetic_order": "antiferromagnetic"}, "notes_on_the_results": {"notes": ["Every transition is moved up by 2.38 eV, which makes the least direct gap 3.50 eV, as in HSE06. That is also its band gap, to within 0.02 eV.", "The transition across r²SCAN's least direct gap is weak: its Kane energy 2|p|²/m is 0.02 eV, as a mean over polarisations. No transition at that point up to 3.0 eV higher has a mean Kane energy of 1 eV. But absorption is strong just above that gap, so the transition across the least direct gap doesn't describe the edge.", "The polarisations' onsets lie close together: their spread, from where one reaches 1 per μm to where all do, is 0.01 eV.", "Up to 10 eV, the mean ε₂, smoothed, has peaks of 2.8 at 4.3 eV, 2.0 at 5.3 eV and 1.2 at 6.9 eV.", "The shift exceeds the gap that it corrects, so the strength of the absorption near the edge is uncertain. Where that absorption is strong, the index is uncertain too, even at long wavelengths. In a magnet one shift for all transitions is crude, and those within an ion's own shell, which colour many such crystals, are missing. Its magnetic order, with its orbitals, has less symmetry than the given structure, and so adds to any difference between polarisations. Domains, or warmth, would average that part out. Local fields, which are strong in a molecule or a molecular ion, would lower the index most along its bonds, and can halve the birefringence.", "The remaining notes are on the crystal's structure and ground state.", "In its magnetic order, a distortion shifts atoms by up to 0.02 Å, which is averaged out in the structure that is given.", "Without a U, the gap in r²SCAN of a compound with moments on an open d shell can be several times too narrow."]}, "run_times": {"this_property": ["HSE06 single point with band energies (32 atoms, 24 k-points, bands at 3 k-points, spin-polarised): 18 min on 16 vCPUs (Intel Xeon).", "r²SCAN single point with independent-particle optics, 2 runs (32 atoms, 96 k-points, spin-polarised): 85 s (1 k-point for the optics, 40 empty bands) and 14 min (87 empty bands) on 16 vCPUs (AMD EPYC).", "Together these used 9.1 vCPU-hours."]}}